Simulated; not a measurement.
{"formula": "CaAuGa2", "space_group": "Cmcm", "property": "Bader charges", "method": {"name": "r²SCAN, with Bader's analysis of the density", "program": "our DFT code", "known_error": "In our tests on over 100 crystals, our DFT code's and VASP's mean charges of an element differed by 0.01 e in the median, and by about 0.3 e at most, in perchlorates, where our DFT code's match a calculation with all the electrons."}, "notes": ["A Bader charge is not an oxidation state: in a salt it's usually smaller, and in an alloy it also counts how the atoms share the space.", "Our own script averages the atoms' charges, and gives any maximum of the density on a bond between two like atoms of a non-metal or metalloid to those atoms.", "Electrons between the atoms, as in an electride, count as an atom's unless the density has a maximum there.", "The values leave out spin–orbit coupling."], "values": {"mean_charges_e": {"Ca": 1.39, "Au": -1.29, "Ga": -0.05}, "mean_basin_volumes_Å3": {"Ca": 13.4, "Au": 26.5, "Ga": 19.1}}, "structure": {"cell": {"a": 4.493, "b": 10.309, "c": 6.745}, "sites": [["Ca", "4c", 0, 0.0888, 0.25], ["Au", "4c", 0, 0.7969, 0.25], ["Ga", "8f", 0, 0.375, 0.0559]], "relaxed_in": "r²SCAN", "starting_structure": "a calculated one from the Alexandria database"}, "ground_state": {"method": "r²SCAN", "program": "our DFT code", "energy_above_hull_meV_per_atom": 8, "magnetic_order": "none"}, "run_times": {"this_property": ["Our DFT code, r²SCAN single point with Bader charges (8 atoms, 576 k-points): 29 s on 4 vCPUs (AMD EPYC)."]}}